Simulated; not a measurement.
{"formula": "Mg3NiO4", "space_group": "Pm-3m", "property": "electronic permittivity and Born charges", "method": {"name": "HSE06 perturbation theory, with the ions held, on the structure from r²SCAN+U (U = 2.4 eV on Ni), in its magnetic order", "program": "dft", "known_error": "In our tests of HSE06 on 15 magnetic insulators, beside four in which it gave no value or didn't finish, the electronic permittivity was typically 6% from the measured one, and no crystal's mean error was much over 10%, except in two compounds of Eu, whose values were 20 and 51% too high."}, "notes": ["The indices and the reflectance, at normal incidence, hold well below the gap and above the vibrations, and the polarisability is by Clausius and Mossotti's relation.", "Tensors have x along a and y in the plane of a and b, and a Born tensor is that of the atom at its site's listed position, with a row for each direction of the field. An element's sites are numbered in the structure's order.", "The structure's stability wasn't tested in HSE06.", "The remaining notes are on the crystal's structure and ground state.", "In our tests on oxides of divalent Mn or Ni, the gap in r²SCAN with a U was mostly too narrow, by up to 1.8 eV.", "r²SCAN+U can choose the wrong magnetic order, or give one to a crystal that really has none."], "values": {"electronic_permittivity": 3.54, "refractive_index": 1.88, "principal_refractive_indices": [1.882, 1.882, 1.882], "birefringence": 0.0, "reflectance_below_the_gap": 0.094, "electronic_polarisability_Å3_per_formula_unit": 8.12, "electronic_permittivity_tensor": [[3.54, 0, 0], [0, 3.54, 0], [0, 0, 3.54]], "born_charges_e": [{"site": "Mg", "mean": 2.0, "tensor": [[1.98, 0, 0], [0, 2.01, 0], [0, 0, 2.01]]}, {"site": "Ni", "mean": 1.94}, {"site": "O1", "mean": -1.93}, {"site": "O2", "mean": -2.0, "tensor": [[-2.51, 0, 0], [0, -1.75, 0], [0, 0, -1.75]]}]}, "structure": {"cell": {"a": 4.201}, "sites": [["Mg", "3c", 0, 0.5, 0.5], ["Ni", "1a", 0, 0, 0], ["O", "1b", 0.5, 0.5, 0.5], ["O", "3d", 0.5, 0, 0]], "relaxed_in": "r²SCAN+U (U = 2.4 eV on Ni)", "starting_structure": "a calculated one from the Materials Project"}, "ground_state": {"method": "r²SCAN+U", "program": "dft", "energy_above_hull_meV_per_atom": 0, "magnetic_order": "antiferromagnetic"}, "run_times": {"this_property": ["HSE06 single point (16 atoms, 16 k-points, spin-polarised): 13 s on 16 vCPUs (AMD EPYC).", "HSE06 DFPT permittivity and Born charges with their ground state (16 atoms, 16 k-points, 32-point k-mesh for the field's response in a reduced basis, 2×2×2 k-mesh for the exact exchange in that response, spin-polarised): 12 min on 16 vCPUs (AMD EPYC).", "Together these used 3.1 vCPU-hours."]}}